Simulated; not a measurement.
{"formula": "C16H14Br2N2O2", "space_group": "P2_1/c", "property": "relaxed structure and formation energy", "method": {"name": "r²SCAN+rVV10", "program": "dft", "known_error": "On molecular and organic crystals with hydrogen in our tests, none with a Hubbard U, it put 14 formation energies 0.1 eV per atom below their measured enthalpies, and made volumes 5% too small, on average. Its competing phases and elements may have used any of our builds. Put on one zero, their energies agreed within 0.13 meV per atom in nine of ten, but about one magnetic run in fifty ended in another state."}, "notes": ["The hull is built from a list of measured and predicted phases of these elements, in the same method. Most of those were relaxed by a learned potential and then loosely by DFT, which in a few left the potential's cell as it was.", "The formation energy leaves out zero-point energy, which matters with so much hydrogen, and in our tests those of compounds rich in N–H bonds lay 0.06 to 0.19 eV per atom below their measured enthalpies.", "The cohesive energy is relative to free atoms, and not to free molecules.", "An organic compound can lie far above the hull and still keep, since its bonds change only over high barriers.", "The groups are judged by their atoms' distances, and leave out bonds to metals.", "A label such as C1 counts that element's sites, in the structure's order.", "The formation energy is relative to graphite, H₂ molecules, O₂ molecules, N₂ molecules and solid Br₂.", "Our list of phases has no other structure of this formula, so none was compared.", "In a crystal of molecules, the gap in r²SCAN+rVV10 was typically 35 to 45% narrower than by G₀W₀ in our tests."], "structure": {"cell": {"a": 16.346, "b": 4.755, "c": 9.57, "beta": 96.44}, "sites": [["C", "4e", 0.0298, 0.1045, 0.0373], ["C", "4e", 0.0849, 0.5296, 0.6564], ["C", "4e", 0.1979, 0.6428, 0.9239], ["C", "4e", 0.2044, 0.0766, 0.329], ["C", "4e", 0.2646, 0.7116, 0.0208], ["C", "4e", 0.2776, 0.2299, 0.3348], ["C", "4e", 0.3373, 0.5609, 0.0225], ["C", "4e", 0.3443, 0.1626, 0.4315], ["H", "4e", 0.0021, 0.7822, 0.4208], ["H", "4e", 0.0686, 0.1981, 0.9634], ["H", "4e", 0.1356, 0.1436, 0.6966], ["H", "4e", 0.1414, 0.7606, 0.9208], ["H", "4e", 0.2602, 0.616, 0.5934], ["H", "4e", 0.2824, 0.0976, 0.7623], ["H", "4e", 0.401, 0.2814, 0.4345], ["O", "4e", 0.0816, 0.718, 0.1842], ["N", "4e", 0.1396, 0.1506, 0.2263], ["Br", "4e", 0.4287, 0.6667, 0.1526]], "relaxed_in": "r²SCAN+rVV10", "before_relaxation": {"source": "a measured one from the Crystallography Open Database", "space_group": "P2_1/c", "cell": {"a": 17.08, "b": 4.813, "c": 9.831, "beta": 100.06}, "sites": [["C", "4e", 0.0271, 0.1019, 0.0415], ["C", "4e", 0.0873, 0.5305, 0.6525], ["C", "4e", 0.2018, 0.6291, 0.921], ["C", "4e", 0.2062, 0.0744, 0.3246], ["C", "4e", 0.2685, 0.6978, 0.0175], ["C", "4e", 0.2774, 0.2135, 0.3272], ["C", "4e", 0.3378, 0.5612, 0.0161], ["C", "4e", 0.3435, 0.1433, 0.424], ["H", "4e", 0.0045, 0.7326, 0.416], ["H", "4e", 0.0549, 0.2059, 0.98], ["H", "4e", 0.1331, 0.1777, 0.7056], ["H", "4e", 0.154, 0.7211, 0.9216], ["H", "4e", 0.2657, 0.6638, 0.5825], ["H", "4e", 0.2809, 0.1455, 0.7639], ["H", "4e", 0.3914, 0.236, 0.4256], ["O", "4e", 0.0889, 0.7204, 0.1743], ["N", "4e", 0.1402, 0.1483, 0.2235], ["Br", "4e", 0.4283, 0.6613, 0.1485]]}}, "values": {"formation_energy_eV_per_atom": -0.15, "energy_above_hull_meV_per_atom": 246, "cohesive_energy_eV_per_atom": 4.99, "band_gap_eV": 3.67, "gap_is_direct": true, "least_direct_gap_eV": 3.67, "density_g_per_cm3": 1.91, "volume_Å3_per_atom": 10.27, "magnetic_order": "none", "covalent_groups_of_non_metals_per_formula_unit": {"C16H14Br2N2O2": 1}, "dimensions_of_bonding": 0, "is_polar": false, "nearest_neighbours_Å": {"H–N": 1.02, "C–H": 1.08, "C–O": 1.23, "C–C": 1.39, "C–Br": 1.9}, "neighbours": {"C1": "2 H at 1.09 and 1.10 Å (105° apart) and 2 C at 1.51 Å (C–C–C 112°)", "C2": "1 O at 1.23 Å, 1 N at 1.36 Å and 1 C at 1.51 Å", "C3, C5, C6 and C8": "1 H at 1.08 Å and 2 C at 1.39 to 1.40 Å (C–C–C 119 to 121°)", "C4": "2 C at 1.39 and 1.40 Å and 1 N at 1.41 Å", "C7": "2 C at 1.39 Å (121° apart) and 1 Br at 1.90 Å", "H1, H2, H4, H5, H6 and H7": "1 C at 1.08 to 1.10 Å", "H3": "1 N at 1.02 Å, facing 1 O at 1.93 Å (N–H···O 153°)", "O": "1 C at 1.23 Å", "N": "1 H at 1.02 Å and 2 C at 1.36 and 1.41 Å (C–N–C 126°)", "Br": "1 C at 1.90 Å"}, "lowest_mixture_of_other_formulas": [{"formula": "C", "share_of_atoms": 0.431}, {"formula": "NH4Br", "space_group": "P-43m", "share_of_atoms": 0.333, "formation_energy_eV_per_atom": -0.6, "structure_is_from": "the Materials Project"}, {"formula": "H2O", "space_group": "R-3", "share_of_atoms": 0.167, "formation_energy_eV_per_atom": -1.067, "structure_is_from": "the Materials Project"}, {"formula": "CH4", "space_group": "I-43m", "share_of_atoms": 0.069, "formation_energy_eV_per_atom": -0.258, "structure_is_from": "the Materials Project"}], "energy_above_that_mixture_meV_per_atom": 246}, "measured": ["Measured at an unlisted temperature: a = 17.080 Å, b = 4.813 Å, c = 9.831 Å and β = 100.06° (Samai and Biradha, CrystEngComm, 2009; COD 7200340). The relaxed volume is 7.1% smaller. In the measured cell, the relaxed fractional coordinates put every atom but H within 0.18 Å of its measured place, and every H within 0.31 Å. A measured place of H is often rough, above all where it was found with X-rays, which hardly see H and put it too near the atom that it is bonded to. One C atom's 2 nearest C in the measured crystal lie at a mean of 1.35 Å, and in the relaxed one the same atoms lie at a mean of 1.39 Å. Either the calculation or the measurement may be at fault, since published coordinates are often much less sure than the cell."], "notes_on_the_results": {"notes": ["DFT reaches this structure both by itself and after a learned potential has taken the relaxation's first steps. No distortion of lower symmetry was looked for, except any that an order of spins or orbitals brings, so the crystal may be unstable against one.", "Its volume ends 7% smaller than in the measured structure from which it began. The calculation leaves out thermal and zero-point expansion.", "The strongest bonds, judged by their lengths, form separate C₁₆H₁₄O₂N₂Br₂ groups, and the shortest contact between those is H–O at 1.93 Å. Between atoms other than H it is O–N at 2.87 Å.", "No moments survive from a start with parallel spins.", "The band gap is direct, at the zone-boundary point k = (0.5, 0, 0). Here k is in the reciprocal axes of the conventional cell."]}, "run_times": {"relaxation_and_ground_state": ["The learned potential PET-MAD, first guess at the structure, which DFT may not use (72 atoms): 52 s on 4 vCPUs (AMD EPYC).", "r²SCAN+rVV10 single point, 2 runs (72 atoms, 12 k-points, spin-polarised): 11 to 12 s each on 16 vCPUs (AMD EPYC).", "r²SCAN+rVV10 relaxation, 5 runs (72 atoms): from 8 s (16 k-points, 2 steps) to 34 s (12 k-points, 13 steps) on 16 vCPUs, summing to 1.7 min.", "r²SCAN+rVV10 single point with band energies, 2 runs (72 atoms, 16 k-points): 10 s (bands at 5 k-points) and 49 s (bands at 41 k-points) on 16 vCPUs.", "Together these used 52 vCPU-minutes."]}}